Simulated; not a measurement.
{"formula": "FePt", "space_group": "P4/mmm", "property": "optical response and colour of a metal", "method": {"name": "r²SCAN", "program": "dft", "known_error": "In our tests on 21 metals, its reflectance near 633 nm missed the measured one by 4 percentage points in the median, but by 19 to 28 in copper, TiN and AuAl₂, and in an earlier test by 38 in VN."}, "notes": ["The spectrum is that of independent particles, without local fields or spin–orbit coupling. The free electrons' damping isn't calculated, but taken as 0.1 eV. The transitions between bands are smeared by 0.1 eV, and their lifetimes, which would smooth peaks and dips, are left out.", "A reflectance is a flat surface's at normal incidence, and the colour is that of its mirror reflection in daylight. They and ε are means over polarisations. The film is free-standing and has that mean ε, and the sunlight is AM1.5G. The sphere is far smaller than the wavelength, and a value for a range is a mean over photon energy.", "These are the figures of the magnetic order that is given, and can change much with that order. The plasma energy and colour can be far off if the moments are false.", "The lowest plasmon is taken as the first energy at which ε₁ rises through zero with an ε₂ under 2, or under 5 if that zero is sharp.", "The remaining notes are on the crystal's structure and ground state.", "r²SCAN can give a metal moments that are too large, or that the real one lacks, and can choose the wrong order."], "structure": {"cell": {"a": 2.732, "c": 3.726}, "sites": [["Fe", "1a", 0, 0, 0], ["Pt", "1d", 0.5, 0.5, 0.5]], "relaxed_in": "r²SCAN", "starting_structure": "a measured one from the Crystallography Open Database"}, "values": {"unscreened_plasma_energy_of_free_electrons_eV": 6.93, "least_unscreened_plasma_energy_over_polarisations_eV": 6.75, "polarisation_of_plasmon_and_onset": "none, as they are those of the mean ε", "lowest_plasmon_eV": null, "interband_onset_eV": null, "reflectance_percent": {"450 nm": 59, "550 nm": 61, "633 nm": 57, "650 nm": 56}, "permittivity_at_633_nm": {"ε1": 4.4, "ε2": 29}, "interband_ε2": {"0.5 eV": 7.3, "0.75 eV": 9.3, "1 eV": 11, "1.25 eV": 17, "1.5 eV": 21, "2 eV": 29, "3 eV": 17, "5 eV": 6.8}, "colour_CIELAB": {"L*": 82, "a*": -3, "b*": 1, "C*": 3}, "sunlight_absorbed_by_an_opaque_piece_percent": 38, "daylight_through_a_10_nm_film_percent": 15, "width_of_hyperbolic_range_eV": 0.0, "absorption_of_a_small_sphere_in_water_um2_per_um3": {"400 to 700 nm": 12, "700 to 1350 nm": 6.0}, "mean_interband_ε2_from_800_to_2500_nm": 13}, "ground_state": {"method": "r²SCAN", "program": "dft", "energy_above_hull_meV_per_atom": 0, "magnetic_order": "ferromagnetic"}, "notes_on_the_results": {"notes": ["The free electrons' plasma energy is 6.93 eV (7.0 across c and 6.7 along c). The mean ε₁ first rises through zero at 1.32 eV, but with an ε₂ of 20 that is too damped to count as a plasmon. The mean ε has no plasmon up to 24 eV.", "Up to 8 eV, the mean ε₂ of the transitions between bands has a local peak of 30 at 2.1 eV. It is already over 1 at 0.3 eV, the lowest energy that is looked at, so no onset is given.", "At 633 nm, depending on the polarisation, it reflects 60% across c and 51% along c, a contrast of 8 points by the unrounded values.", "The absorption of a small sphere of it in water has no strong, clear peak between 0.5 and 5 eV, but rises to 78 μm² per μm³ by 5 eV. The sphere's plasmon needs ε₁ near −3.5 and a small ε₂.", "From 6.84 eV to 7.24 eV, ε₁ is negative for one polarisation and positive for another, and that is the widest of several such stretches. But to count as hyperbolic it has to be larger in size than ε₂ in both, and no such range is 0.05 eV wide. Within that stretch it comes nearest at 7.00 eV, where ε is −1.0 + 4.1i across c and 0.91 + 4.1i along c."]}, "run_times": {"this_property": ["r²SCAN single point with independent-particle optics (2 atoms, 7,776 k-points, 20 empty bands, spin-polarised): 2.7 min on 4 vCPUs (AMD EPYC)."]}}